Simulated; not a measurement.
{"formula": "Ce4O4I3Cl", "space_group": "P4mm", "property": "effective masses", "method": {"name": "r²SCAN+rVV10 without spin–orbit coupling or phonons, as the bare bands' conductivity masses, averaged over each edge's carriers at 300 K", "program": "The DFT code and BoltzTraP2 26.3.1", "known_error": "Our tests don't cover masses that fail their checks, or that are from a gap under 0.1 eV."}, "notes": ["Carrier masses, by BoltzTraP2 on the DFT code's bands in r²SCAN+rVV10 without spin–orbit coupling, whose gap is 0.08 eV. They are averaged over the carriers in all of a band edge's valleys at 300 K, with one relaxation time, and over magnetic domains. The figures in these notes are only a guide, and aren't given as values.", "Values are capped at 50 mₑ. A heavier mass is only rough, and the interpolation's noise can make it far too light.", "The remaining notes are on the crystal's structure and ground state.", "r²SCAN leaves the 4f electron of trivalent Ce at the Fermi level, which can make an insulator a metal. A partly filled 4f shell has several states in r²SCAN, and a calculation can end in one that is up to 0.1 eV per atom above the lowest.", "Beside the open 4f shell of trivalent Ce, Eu or Yb, the gap in r²SCAN+rVV10 usually opens at the 4f levels, and was 4 to 8 times too narrow in our tests on five oxides.", "r²SCAN+rVV10 can choose the wrong magnetic order, or give one to a crystal that really has none."], "caution": "Some of these results are doubtful; see the notes after them.", "structure": {"cell": {"a": 4.091, "c": 17.083}, "sites": [["Ce", "1a", 0, 0, 0], ["Ce", "1a", 0, 0, 0.4647], ["Ce", "1b", 0.5, 0.5, 0.1376], ["Ce", "1b", 0.5, 0.5, 0.6029], ["O", "2c", 0.5, 0, 0.0699], ["O", "2c", 0.5, 0, 0.535], ["I", "1a", 0, 0, 0.2472], ["I", "1a", 0, 0, 0.7132], ["I", "1b", 0.5, 0.5, 0.8928], ["Cl", "1b", 0.5, 0.5, 0.3888]], "relaxed_in": "r²SCAN+rVV10", "starting_structure": "a calculated one, made by putting other elements into a structure from the Materials Project or the Crystallography Open Database and relaxing it with the learned potential PET-OMat"}, "values": {"electron_mass_mₑ": null, "hole_mass_mₑ": null}, "ground_state": {"method": "r²SCAN+rVV10", "program": "dft", "energy_above_hull_meV_per_atom": 22, "magnetic_order": "ferrimagnetic"}, "notes_on_the_results": {"notes": ["Electrons: 2.57 mₑ in the ab plane and over 93000 along c, with a harmonic mean of 3.85. Their density-of-states mass, that of one band with both spins which would hold as many carriers as all their valleys do, is 1.93 mₑ. At the edge's own wavevector, the next band of its spin lies 0.18 eV higher. Among the states within 0.1 eV of the edge, that vertical distance falls to about 0.07 eV. The other spin's edge lies about 0.14 eV higher.", "Holes: 33.6 mₑ in the ab plane and over 100000 along c, with a harmonic mean of 50. Their density-of-states mass, that of one band with both spins which would hold as many carriers as all their valleys do, is 11.7 mₑ. At the edge's own wavevector, the next band of its spin lies 0.24 eV lower. Among the states within 0.1 eV of the edge, that vertical distance falls to about 0.18 eV. The other spin's edge lies at about the same level.", "The magnetic cell is twice as large as the crystal's primitive cell. That folds the bands, so the next band can be the same one, brought from another wavevector.", "With a gap under 0.1 eV the masses are unsure, since a slight error in the levels could close it, or change a light mass greatly.", "The remaining notes are on the crystal's structure and ground state.", "In its magnetic order, a distortion shifts atoms by up to 0.02 Å, which is averaged out in the structure that is given."]}, "run_times": {"this_property": ["r²SCAN+rVV10 single point with band energies, with its SCF unconverged, 6 runs (24 atoms, 144 k-points, spin-polarised): from 23 min (bands at 47 k-points) to 30 min (bands at 2 k-points) on 16 vCPUs (Intel Xeon), summing to 2.5 h.", "r²SCAN+rVV10 single point with band energies, 6 runs (24 atoms, 144 k-points, spin-polarised): from 24 min (bands at 28 k-points) to 37 min (bands at 320 k-points) on 32 vCPUs (Intel Xeon), summing to 3.1 h.", "BoltzTraP2, band interpolation and Boltzmann transport (24 atoms, 20 bands, 132 irreducible k-points): 5 s on 4 vCPUs (Intel Xeon).", "Together these used 137 vCPU-hours."]}}